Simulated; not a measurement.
{"series": "A molecule breaks one of a surface atom's bonds (the etchant: PF₅; the proton's relay: none; the surface: α-cristobalite SiO₂(101) with 4.9 single silanols per nm²; the site: 1; the atom's end groups at first: F; the kind of bond: one to the solid; the earlier steps' gas: HF)", "what_changes": "the number of earlier steps on that atom", "about": "These values are gathered from the members' own records, and the series may have further members that aren't given here. A pair of members is compared in the methods that have both. The methods disagree on it if two put it in opposite orders, each by more than any stated margin, and it's otherwise too close to tell if one is within that margin. Signs are counted likewise. A percentage is null where the mean size is within the margin. Agreement between methods doesn't show that they're right.", "quantities": [{"quantity": "the barrier from the lowest earlier minimum on the surface to the saddle, in eV", "methods_and_checks": ["Plane-wave PAW DFT on slabs in VASP 6.6.1, with no zero-point terms. A learned potential proposed the structures, r²SCAN+rVV10 converged them, and any other method is a single point on those. Where 17 saddles from the same search were set against experiments, mostly for small molecules on silicon and metals, r²SCAN+rVV10's energy from the gas was off by 0.38 eV on average (70% of their mean size), and too low in 16. Against seven measured activation energies of eliminations from silanes, halodisilanes and germanes in the gas, r²SCAN+rVV10 with zero-point terms was off by 0.18 eV on average (8%), and missed our mark on the changes between like reactions (0.28 eV off, or about 100% of their mean size). On those molecules ωB97M-V (7%) and CCSD(T) (5%) met our marks. The highest step of one atom's removal didn't predict the measured activation energies of eight whole etches of Si and SiO₂, and missed our mark. Three of those, all by halogens or their atoms, had a stage for which no path to a stable product was found, and the other five were off by 0.8 eV on average (about 80%). These checks, and any counts of repeated searches, are from calculations in our DFT code, another code. The quickest 26 of 28 steps that were searched afresh in both codes had the same sort of outcome, though in one a search found only a part of the path. Their r²SCAN+rVV10 barriers and other energies differed by a mean 0.018 eV (under 2%), and by at most 0.05 eV but for two reaction energies (0.13 and 0.28 eV), whose searches probably found different products. The other 2 weren't compared. RPBE has no dispersion term, so can put a state that dispersion binds, as it does a large adsorbed molecule, far too high. The methods' agreement is therefore also counted without it. A value “on a cluster” is a hybrid's on the slab, corrected to the named method on a cluster that is cut from it, and so isn't independent of that hybrid's."]}, {"quantity": "the largest rise on the whole way from the reactants to the products, any desorption included, in eV", "methods_and_checks": ["Plane-wave PAW DFT on slabs in VASP 6.6.1, with no zero-point terms. A learned potential proposed the structures, r²SCAN+rVV10 converged them, and any other method is a single point on those. Where 17 saddles from the same search were set against experiments, mostly for small molecules on silicon and metals, r²SCAN+rVV10's energy from the gas was off by 0.38 eV on average (70% of their mean size), and too low in 16. Against seven measured activation energies of eliminations from silanes, halodisilanes and germanes in the gas, r²SCAN+rVV10 with zero-point terms was off by 0.18 eV on average (8%), and missed our mark on the changes between like reactions (0.28 eV off, or about 100% of their mean size). On those molecules ωB97M-V (7%) and CCSD(T) (5%) met our marks. The highest step of one atom's removal didn't predict the measured activation energies of eight whole etches of Si and SiO₂, and missed our mark. Three of those, all by halogens or their atoms, had a stage for which no path to a stable product was found, and the other five were off by 0.8 eV on average (about 80%). These checks, and any counts of repeated searches, are from calculations in our DFT code, another code. The quickest 26 of 28 steps that were searched afresh in both codes had the same sort of outcome, though in one a search found only a part of the path. Their r²SCAN+rVV10 barriers and other energies differed by a mean 0.018 eV (under 2%), and by at most 0.05 eV but for two reaction energies (0.13 and 0.28 eV), whose searches probably found different products. The other 2 weren't compared. RPBE has no dispersion term, so can put a state that dispersion binds, as it does a large adsorbed molecule, far too high. The methods' agreement is therefore also counted without it. A value “on a cluster” is a hybrid's on the slab, corrected to the named method on a cluster that is cut from it, and so isn't independent of that hybrid's."]}, {"quantity": "the saddle's energy from the gas, in eV", "methods_and_checks": ["Plane-wave PAW DFT on slabs in VASP 6.6.1, with no zero-point terms. A learned potential proposed the structures, r²SCAN+rVV10 converged them, and any other method is a single point on those. Where 17 saddles from the same search were set against experiments, mostly for small molecules on silicon and metals, r²SCAN+rVV10's energy from the gas was off by 0.38 eV on average (70% of their mean size), and too low in 16. Against seven measured activation energies of eliminations from silanes, halodisilanes and germanes in the gas, r²SCAN+rVV10 with zero-point terms was off by 0.18 eV on average (8%), and missed our mark on the changes between like reactions (0.28 eV off, or about 100% of their mean size). On those molecules ωB97M-V (7%) and CCSD(T) (5%) met our marks. The highest step of one atom's removal didn't predict the measured activation energies of eight whole etches of Si and SiO₂, and missed our mark. Three of those, all by halogens or their atoms, had a stage for which no path to a stable product was found, and the other five were off by 0.8 eV on average (about 80%). These checks, and any counts of repeated searches, are from calculations in our DFT code, another code. The quickest 26 of 28 steps that were searched afresh in both codes had the same sort of outcome, though in one a search found only a part of the path. Their r²SCAN+rVV10 barriers and other energies differed by a mean 0.018 eV (under 2%), and by at most 0.05 eV but for two reaction energies (0.13 and 0.28 eV), whose searches probably found different products. The other 2 weren't compared. RPBE has no dispersion term, so can put a state that dispersion binds, as it does a large adsorbed molecule, far too high. The methods' agreement is therefore also counted without it. A value “on a cluster” is a hybrid's on the slab, corrected to the named method on a cluster that is cut from it, and so isn't independent of that hybrid's."], "agreement": {"margin": 0.03, "all methods but RPBE and ωB97M-V on a cluster": {"on_each_pair's_order": {"agree": 3, "disagree": 0}}, "all methods": {"on_each_pair's_order": {"agree": 3, "disagree": 0}}, "HSE06-D3(BJ) against r²SCAN+rVV10": {"on_each_pair's_order": {"agree": 3, "disagree": 0}, "mean_difference": 0.303, "mean_absolute_difference_as_percent_of_the_mean_size": 29.4}, "rev-vdW-DF2 against r²SCAN+rVV10": {"on_each_pair's_order": {"agree": 3, "disagree": 0}, "mean_difference": 0.203, "mean_absolute_difference_as_percent_of_the_mean_size": 19.7}, "RPBE against r²SCAN+rVV10": {"on_each_pair's_order": {"agree": 3, "disagree": 0}, "mean_difference": 1.7, "mean_absolute_difference_as_percent_of_the_mean_size": 164.8}, "ωB97M-V on a cluster against r²SCAN+rVV10": {"on_each_pair's_order": {"agree": 3, "disagree": 0}, "mean_difference": 0.147, "mean_absolute_difference_as_percent_of_the_mean_size": 14.2}}}, {"quantity": "the adsorption energy, in eV"}, {"quantity": "the reaction energy, in eV", "methods_and_checks": ["Plane-wave PAW DFT on slabs in VASP 6.6.1, with no zero-point terms. A learned potential proposed the structures, r²SCAN+rVV10 converged them, and any other method is a single point on those. Where 17 saddles from the same search were set against experiments, mostly for small molecules on silicon and metals, r²SCAN+rVV10's energy from the gas was off by 0.38 eV on average (70% of their mean size), and too low in 16. Against seven measured activation energies of eliminations from silanes, halodisilanes and germanes in the gas, r²SCAN+rVV10 with zero-point terms was off by 0.18 eV on average (8%), and missed our mark on the changes between like reactions (0.28 eV off, or about 100% of their mean size). On those molecules ωB97M-V (7%) and CCSD(T) (5%) met our marks. The highest step of one atom's removal didn't predict the measured activation energies of eight whole etches of Si and SiO₂, and missed our mark. Three of those, all by halogens or their atoms, had a stage for which no path to a stable product was found, and the other five were off by 0.8 eV on average (about 80%). These checks, and any counts of repeated searches, are from calculations in our DFT code, another code. The quickest 26 of 28 steps that were searched afresh in both codes had the same sort of outcome, though in one a search found only a part of the path. Their r²SCAN+rVV10 barriers and other energies differed by a mean 0.018 eV (under 2%), and by at most 0.05 eV but for two reaction energies (0.13 and 0.28 eV), whose searches probably found different products. The other 2 weren't compared. RPBE has no dispersion term, so can put a state that dispersion binds, as it does a large adsorbed molecule, far too high. The methods' agreement is therefore also counted without it. A value “on a cluster” is a hybrid's on the slab, corrected to the named method on a cluster that is cut from it, and so isn't independent of that hybrid's."], "agreement": {"margin": 0.03, "all methods but RPBE and ωB97M-V on a cluster": {"on_each_pair's_order": {"agree": 3, "disagree": 0}}, "all methods": {"on_each_pair's_order": {"agree": 3, "disagree": 0}}, "HSE06-D3(BJ) against r²SCAN+rVV10": {"on_each_pair's_order": {"agree": 3, "disagree": 0}, "mean_difference": 0.14, "mean_absolute_difference_as_percent_of_the_mean_size": 72.4}, "rev-vdW-DF2 against r²SCAN+rVV10": {"on_each_pair's_order": {"agree": 3, "disagree": 0}, "mean_difference": 0.133, "mean_absolute_difference_as_percent_of_the_mean_size": 75.9}, "RPBE against r²SCAN+rVV10": {"on_each_pair's_order": {"agree": 3, "disagree": 0}, "mean_difference": 0.92, "mean_absolute_difference_as_percent_of_the_mean_size": 475.9}}}]}